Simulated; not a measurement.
{"formula": "NiIrVS4", "space_group": "Imma", "property": "Mössbauer parameters", "of": {"nucleus": "193Ir"}, "method": {"name": "r²SCAN", "program": "dft", "known_error": "These runs use the DFT code's usual PAW data, as the ground state did."}, "notes": ["The hyperfine field rests on the calculated magnetic order, leaves out its orbital and dipolar parts, which can be as large, and isn't given as a value. It has hardly been tested at this nucleus, and may be several times off.", "Spin–orbit coupling is left out, which can move the gradients at and beside Ir. In our tests it moved some heavy elements' by next to nothing, and Bi's in Bi₂Se₃ by over half.", "The gradients are those of the magnetic state, whose order, uneven filling of the orbitals or slight distortion can give a site a gradient or an asymmetry that the structure's symmetry forbids.", "The remaining notes are on the crystal's structure and ground state.", "Without a U, r²SCAN can turn an insulating sulfide or selenide with moments into a metal, as r²SCAN did GaV₄S₈ in our tests, though most such metals had no gap in HSE06 either.", "r²SCAN can give a metal moments that are too large, or that the real one lacks, and can choose the wrong order."], "structure": {"cell": {"a": 6.699, "b": 7.196, "c": 9.661}, "sites": [["Ni", "4e", 0, 0.25, 0.6355], ["Ir", "4a", 0, 0, 0], ["V", "4c", 0.25, 0.25, 0.25], ["S", "8h", 0, 0.0129, 0.2466], ["S", "8i", 0.2343, 0.25, 0.0002]], "relaxed_in": "r²SCAN", "starting_structure": "a calculated one from the Alexandria database"}, "values": {"sites": {"Ir": {"isomer_shift_mm_per_s": -0.72, "quadrupole_splitting_mm_per_s": -1.08, "Vzz_1e21_V_per_m2": -7.0, "asymmetry": 0.0, "Vzz_axis": "at 45° to its shortest bond (to S)", "contact_hyperfine_field_T": null}}}, "ground_state": {"method": "r²SCAN", "program": "dft", "energy_above_hull_meV_per_atom": 30, "magnetic_order": "ferrimagnetic"}, "notes_on_the_results": {"notes": ["The parameters are for atoms at rest. Velocities are for the γ ray of 73 keV. The splitting has the sign of eQVzz, for the ground level's tabulated quadrupole moment Q of +751 mb (Stone, IAEA, INDC(NDS)-0833, 2021).", "At Ir the calculation gives a contact hyperfine field of +35.0 T, counted as positive along the crystal's net spin moment.", "By Löwdin's projections in the DFT code, Ir's d orbitals hold 7.82 electrons, and dxy + dx²−y² − (dxz + dyz)/2 − dz² is +0.02, with z along the axis of Vzz. These counts move charge from anions to cations, so they compare only between sites with like neighbours, and to about 0.03 electron. A positive imbalance makes Vzz more positive, but uneven p orbitals, which aren't counted, often outweigh it.", "The isomer shift is against Ir metal, from the density at the nucleus by a straight line that is fitted to the measured shifts of 7 sites. So few sites make the known error itself unsure, and five of them are complex ions, which we calculated in salts of our own choice."]}, "run_times": {"this_property": ["r²SCAN single point with electric field gradients (14 atoms, 800 k-points, spin-polarised): 47 s on 16 vCPUs (Intel Xeon).", "r²SCAN single point with electric field gradients on a coarser k-mesh as a check (14 atoms, 384 k-points, spin-polarised): 2.4 min on 4 vCPUs (Intel Xeon).", "r²SCAN single point (14 atoms, 384 k-points, spin-polarised): 47 s on 16 vCPUs (AMD EPYC).", "Together these used 35 vCPU-minutes."]}}